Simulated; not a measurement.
{"fragment": "CHC(C)CC", "formula": "C5H", "face": "RuAl(110)", "about": "Part of a network of reactions for the thermal atomic layer deposition of RuAl on itself. The slab was cut from the crystal at rev-vdW-DF2's lattice (a = 2.993 Å), and is 6.3 Å thick, with its lowest 50% of atoms held and Al and Ru outermost. In rev-vdW-DF2 its surface energy is 42% above that of the lowest face that was tried, (100), at chemical potentials midway between those of the film's equilibria with its two neighbouring solids. In rev-vdW-DF2's tests of this slab with Cl, CO and an adatom, a finer k-mesh than the energies' moved an energy of adsorption by up to 0.007 eV (0.4%), a wider cell (where the site was the same) by 0.01 eV (0.6%), and more held layers by 0.05 eV (2.7%), where the percentages are of those energies' mean size. The clean slab has no moment in rev-vdW-DF2, but r²SCAN+rVV10 has a magnetic state that is 1 meV an atom lower, which isn't used.", "method": "Plane-wave PAW DFT. rev-vdW-DF2 made the structures and vibrations, from starts that learned potentials proposed, and r²SCAN+rVV10, optB88-vdW and RPBE are single points on those structures. optB88-vdW is close kin to rev-vdW-DF2, so their agreement shows little, and RPBE has no dispersion, so it binds large fragments too weakly. A star marks what is adsorbed. Each fragment is alone in its cell on a clean face, where a film that grows is crowded and rough. Energies are electronic, with no zero-point energy unless they say so. The slab is Al32Ru32, with its lowest 32 atoms held, in a cell of 1.01 nm² by 22.5 Å, with a dipole correction. Its k-mesh is 2×2 shifted for structures and 3×3 for energies, which are extrapolated from a Gaussian smearing of 0.2 eV. Each energy had a search for lower electronic states. rev-vdW-DF2's also tested for a magnet, and the other methods have spin only where it found one. Free molecules and solids were relaxed in rev-vdW-DF2 too, in cells and meshes of their own, and each method has one cutoff for them and the slab. Atoms count as bonded within 1.22 times the sum of their covalent radii plus 0.1 Å, and hollows of different stacking aren't told apart. Wavenumbers are with the slab held still, so by the reduced mass the stretch of a bond to one of its atoms is too low, by up to about half where that atom is much the lighter.", "search": "The learned potential PET-MAD relaxed 112 starts, which were made by docking it at random sites. It then tried 96 changes to the lowest. Another learned potential relaxed 144 more starts. DFT relaxed 3 of the proposed structures.", "known_errors": ["Against 9 binding energies of H, O and small molecules on Ru, Rh and Ir, derived from measurements, the mean absolute error was 0.33 eV (29% of the mean size) in rev-vdW-DF2, 0.49 (43%) in r²SCAN+rVV10, 0.33 (29%) in optB88-vdW and 0.29 (25%) in RPBE. In rev-vdW-DF2, all of them were too strong. RPBE's error is mostly that of NH₃ and two alkanes, which it binds too weakly or not at all. In rev-vdW-DF2, 7 differences between them of over 0.2 eV (0.61 on average) were 25% off, and 100% had the right sign. So rev-vdW-DF2 missed our pass mark (0.2 eV and 25%, with differences under 50% off and 85% right in sign). Trends between faces are barely tested. No measured case had a halogen, a precursor or a large ligand, or was on Mo or a compound.", "A random 75 early fragments were searched again, about three times as hard and from another seed. In rev-vdW-DF2 that found a state over 0.1 eV lower (3% of a mean formation energy) in 6 of them, by at most 0.8 eV. The larger ones among them had had about 50 to 65 starts on PET-MAD, where later ones have 112."], "first_starts_that_became_something_else_on_PET-MAD": {"CCHCCC*": 6, "cyclo[C(CC)CCH]*": 3, "[CH][C]1[C]2[C][C]12*": 2, "CHCCCC*": 2, "others": 1}, "formation_energy_eV": {"reaction": "5 CH4(g) → CHC(C)CC* + 9.5 H2(g)", "rev-vdW-DF2": 7.54, "r²SCAN+rVV10": 8.14, "optB88-vdW": 7.76, "RPBE": 9.16, "range": "1.62 eV, 20% of their mean size (0.60 eV without RPBE)", "signs": "agree"}, "in_rev-vdW-DF2": {"bonded": "C to 1 Al and 2 Ru (×2); C to 2 Al and 1 Ru; C to 1 Al and 1 Ru; C to 2 Ru", "bonds_to_the_slab_Å": {"C1–Ru(s)": [1.98, 2.1], "C1–Al(s)": [2.1], "C2–Ru(s)": [2.17], "C2–Al(s)": [2.17, 2.54], "C3–Ru(s)": [2.19], "C3–Al(s)": [2.53], "C4–Ru(s)": [2.0, 2.0], "C4–Al(s)": [2.22], "C5–Ru(s)": [2.08, 2.16]}, "own_bonds_Å": {"C1–C2": 1.35, "C2–C3": 1.47, "C3–C4": 1.48, "C3–C5": 1.52, "C5–H6": 1.1}, "bader_charge_e": -2.23, "bader_charges_e": {"C1": -0.61, "C2": -0.51, "C3": -0.07, "C4": -0.7, "C5": -0.39, "H6": 0.06}, "work_function_eV": {"clean": 4.91, "with_it": 5.06}, "d_band_centre_of_the_bonded_atoms_when_clean_eV": -0.83, "largest_move_of_a_slab_atom_Å": 0.37, "wavenumbers_cm-1": "239 294 322 379 423 462 490 515 546 593 618 693 781 919 1012 1086 1397 2976", "poses_and_their_eV_above_it_on_the_structures_mesh": [["C to 1 Al and 2 Ru (×2); C to 2 Al and 1 Ru; C to 1 Al and 1 Ru; C to 2 Ru", 0.0], ["C to 1 Al and 2 Ru (×3); C to 1 Al and 1 Ru (×2)", 0.03], ["C to 1 Al and 2 Ru (×3); C to 1 Al and 1 Ru; C to 1 Al", 0.37]], "structure_Å": "C1 0.00 0.00 1.28; C2 -1.28 -0.41 1.46; C3 -2.60 0.19 1.67; C4 -3.84 -0.56 1.32; C5 -2.76 1.69 1.58; H6 -3.33 2.15 2.40; Al(s) -1.10 0.95 -0.22; Ru(s) 1.43 0.71 0.11; Ru(s) -0.22 -1.71 0.07; Al(s) -2.69 -1.84 -0.09; Ru(s) -3.76 0.88 -0.05; Ru(s) -5.18 -1.54 0.21; Ru(s) -2.04 3.16 0.17"}, "run_times": ["a search for a fragment's poses with the learned potential PET-MAD (70 atoms): 428 s on 16 vCPUs (Intel Xeon).", "relaxations with a learned potential, and not DFT (70 atoms): 14 s on one shared H100.", "rev-vdW-DF2 relaxation of a slab, 4 runs (64 to 70 atoms): 22 to 186 s each on 16 vCPUs (AMD EPYC, Intel Xeon).", "rev-vdW-DF2 single point on a slab, with a search for lower electronic states, 3 runs (64 to 70 atoms): 40 to 566 s each on 16 vCPUs (AMD EPYC, Intel Xeon).", "r²SCAN+rVV10 single point on a slab, with a search for lower electronic states, 2 runs (64 to 70 atoms): 60 to 205 s each on 16 vCPUs (AMD EPYC).", "optB88-vdW single point on a slab, with a search for lower electronic states, 2 runs (64 to 70 atoms): 59 to 61 s each on 16 vCPUs (Intel Xeon).", "RPBE single point on a slab, with a search for lower electronic states, 2 runs (64 to 70 atoms): 21 to 22 s each on 16 vCPUs (AMD EPYC, Intel Xeon).", "rev-vdW-DF2 force constants of an adsorbate by finite differences in the DFT code (70 atoms): 838 s on 16 vCPUs (Intel Xeon)."]}